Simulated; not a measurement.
{"formula": "LuVO4", "space_group": "I4_1/amd", "property": "thermal expansion", "method": {"name": "the quasi-harmonic approximation to first order (Grüneisen's relation), by finite displacements in r²SCAN", "program": "The DFT code for the forces and stresses, with our own scripts for the phonons and their sums", "known_error": "In our test of r²SCAN on 31 insulators without moments, mostly simple and all bonded in three dimensions, the mean coefficient near 300 K was typically 9% from the measured one, and nine in ten were within 20%, while the seven whose axes were compared, all uniaxial, were typically 1 × 10⁻⁶/K off along an axis and 4 at worst, which a crystal that expands more may exceed."}, "notes": ["The phonons are frozen waves at 3 special wavevectors, in supercells of up to 48 atoms, with the crystal pulled and pushed by up to 0.8%.", "The modes and the stiffness are kept as at 0 K, so above 300 K a real crystal's coefficient usually rises further than these do.", "The full quasi-harmonic approximation, which lets the crystal soften as it swells and here, as a simplification, takes each frequency as a straight line in the strain, tends to overshoot in insulators.", "The listed modes are at the volume of 0 K, and their Grüneisen parameters are for pressure from all sides. A single mode's is less sure than a group's, above all at a low frequency.", "Left out are defects, melting and other changes of phase, and any anharmonicity beyond the modes' shift with strain.", "A mean coefficient is over the directions, and at one temperature unless a range is named. The bulk moduli are Reuss's bound. Those at 0 and 300 K are the static lattice's at those temperatures' volumes, so they have only the softening that comes from swelling. The modes are grouped by frequency, and their Grüneisen parameters are weighted by heat capacity. Those, the thermal pressures and any compliances are at the volume of 0 K with zero-point motion, and the mean coefficient is the thermal pressure over three times the modulus there.", "Wavevectors q are in the reciprocal axes of the conventional cell.", "The remaining notes are on the crystal's structure and ground state.", "In our tests on thirteen oxides of pentavalent V, the gap in r²SCAN was from 13% narrower than the measured one to 30% wider, and more often wider."], "structure": {"origin_choice": 2, "cell": {"a": 7.016, "c": 6.215}, "sites": [["Lu", "4a", 0, 0.75, 0.125], ["V", "4b", 0, 0.25, 0.375], ["O", "16h", 0, 0.0631, 0.1996]], "relaxed_in": "r²SCAN", "starting_structure": "a measured one from the Crystallography Open Database"}, "values": {"mean_linear_expansion_at_300_K_1e-6_per_K": 3.8, "expansion_by_axis_at_300_K_1e-6_per_K": {"a": 1.2, "b": 1.2, "c": 9.0}, "thermal_pressure_by_axis_at_300_K_MPa_per_K": {"a": 1.2, "b": 1.2, "c": 3.1}, "compliances_at_0_K_per_TPa": {"S11 + S12": 3.71, "S13": -1.09, "S33": 3.78}, "mean_linear_expansion_by_temperature_1e-6_per_K": {"100 K": 1.6, "200 K": 3.0, "300 K": 3.8, "400 K": 4.3, "500 K": 4.6, "700 K": 5.0, "1000 K": 5.2, "1300 K": 5.3}, "mean_linear_expansion_from_300_to_1000_K_1e-6_per_K": 4.8, "fully_quasi_harmonic_expansion_at_300_K_1e-6_per_K": 3.9, "mean_gruneisen_parameter_at_300_K": 0.7, "mean_frequency_by_third_of_the_modes_cm-1": {"lowest": 136, "middle": 289, "highest": 725}, "gruneisen_parameter_by_third_of_the_modes": {"lowest": 0.5, "middle": 0.9, "highest": 0.8}, "part_of_mean_expansion_by_third_of_the_modes_1e-6_per_K": {"lowest": 1.1, "middle": 1.8, "highest": 0.9}, "thermal_pressure_at_300_K_MPa_per_K": 1.7, "zero_point_swelling_percent_of_volume": 0.5, "volume_at_300_K_Å3_per_atom": 12.83, "density_at_300_K_g_per_cm3": 6.25, "static_bulk_modulus_GPa": 150, "bulk_modulus_at_0_K_GPa": 147, "bulk_modulus_at_300_K_GPa": 146, "heat_capacity_at_constant_pressure_at_300_K_J_per_K_mol_atoms": 18.6, "specific_heat_at_300_K_J_per_g_K": 0.385, "calculated_wavevectors": [{"at": "q = (1/2, 0, 0)", "percent_of_zone": 50.0, "modes_as_cm-1_and_gruneisen_parameter": [[42, -2.0], [61, 0.4], [102, 1.3], [107, 1.7], [124, 2.4], [125, 2.5], [145, -3.2], [169, -0.1], [172, 0.78], [184, -0.48], [191, -0.39], [193, 1.96], [208, 0.53], [229, 1.56], [245, 1.68], [250, 2.94], [251, 2.33], [271, 1.73], [278, -0.64], [308, -0.03], [331, -0.05], [335, 0.26], [341, 0.14], [390, 0.29], [405, 0.68], [438, 0.69], [462, 0.81], [490, 0.78], [791, 1.03], [817, 1.01], [842, 1.0], [858, 0.93], [881, 0.96], [900, 0.95], [908, 0.92], [932, 0.93]]}, {"at": "q = (0, 0, 1/2)", "percent_of_zone": 25.0, "modes_as_cm-1_and_gruneisen_parameter": [[67, 0.5], [67, 0.5], [87, 0.6], [87, 0.6], [123, -5.0], [129, 1.7], [139, -1.0], [139, -1.0], [149, 1.3], [193, 2.6], [193, 2.6], [212, -0.95], [217, 1.32], [244, 3.23], [244, 3.23], [261, 0.92], [279, -0.6], [298, 1.21], [298, 1.21], [320, 0.01], [320, 0.01], [330, -0.11], [347, 0.04], [347, 0.04], [377, 0.73], [426, 0.89], [456, 0.84], [525, 0.72], [806, 0.98], [806, 0.98], [811, 1.12], [846, 0.95], [846, 0.95], [900, 0.9], [909, 0.93], [976, 0.86]]}, {"at": "q = (1/2, 1/2, 1/2)", "percent_of_zone": 25.0, "modes_as_cm-1_and_gruneisen_parameter": [[107, 1.6], [107, 1.6], [113, 2.5], [113, 2.5], [140, 0.6], [140, 0.6], [144, -0.7], [144, -0.7], [160, 0.1], [160, 0.1], [198, 0.33], [198, 0.33], [245, 1.07], [245, 1.07], [248, 2.28], [248, 2.28], [258, 1.8], [258, 1.8], [307, -0.06], [307, -0.06], [334, -0.16], [334, -0.16], [368, 0.01], [368, 0.01], [409, 0.87], [409, 0.87], [476, 0.84], [476, 0.84], [798, 1.06], [798, 1.06], [822, 1.03], [822, 1.03], [901, 0.91], [901, 0.91], [931, 0.89], [931, 0.89]]}]}, "measured": ["The measured bulk modulus is 147 GPa, at room temperature, by x-ray diffraction under pressure (quoted by Errandonea and Garg, arXiv:1805.12418, 2018).", "The measured linear thermal expansion is 11.8 × 10⁻⁶/K, along c, from 298 to 1,273 K, by x-ray diffraction, on a powder (Patwe et al., American Mineralogist, 2009). Expansion usually quickens as a crystal warms, so a value that takes in higher temperatures tends to lie above the one at 300 K.", "The measured linear thermal expansion is 3.6 × 10⁻⁶/K, in the basal plane, from 298 to 1,273 K, by x-ray diffraction, on a powder (Patwe et al., American Mineralogist, 2009). Expansion usually quickens as a crystal warms, so a value that takes in higher temperatures tends to lie above the one at 300 K.", "Measured: bulk modulus 147 GPa (powder, high-pressure X-ray diffraction in methanol-ethanol).", "Measured: density 6.266 g/cm³ (zircon-type, single crystal, 296 K, X-ray density, single-crystal X-ray diffraction).", "Measured: density 6.23 g/cm³ (zircon type).", "Measured: linear thermal expansion coefficient 6.34 10⁻⁶/K (zircon, 298 to 1273 K, average over axes, high-temperature XRD).", "Measured: linear thermal expansion coefficient 3.6 10⁻⁶/K (in the basal plane, 298 to 1273 K, high-temperature powder XRD).", "Measured: linear thermal expansion coefficient 11.8 10⁻⁶/K (along c, 298 to 1273 K, high-temperature powder XRD).", "Measured: linear thermal expansion coefficient 11 10⁻⁶/K (single crystal, along c, approximate literature average).", "Measured: linear thermal expansion coefficient 11.8 10⁻⁶/K (zircon, along c, 298 to 1273 K, high-temperature XRD).", "Measured: volume 12.80 Å³/atom (298 K, diffraction)."], "ground_state": {"method": "r²SCAN", "program": "dft", "energy_above_hull_meV_per_atom": 0, "magnetic_order": "none"}, "notes_on_the_results": {"notes": ["As a check, a set that samples the zone more coarsely (one special wavevector, in a supercell of 24 atoms) gives a mean coefficient of 3.8 × 10⁻⁶/K and a mean Grüneisen parameter of 0.70. Along an axis the two sets' coefficients differ by up to 0.3 × 10⁻⁶/K. Both sets were chosen from the lattice alone, since none of the learned potentials could guide the choice.", "In the coarser set of wavevectors, the Grüneisen parameters of the groups of modes differ by up to 0.02, and their mean frequencies by up to 1%.", "Modes with a negative Grüneisen parameter, which stiffen as the crystal swells, take 1.2 × 10⁻⁶/K from the mean coefficient, which is 24% of what the rest adds. In the coarser set that share is 27%. They lie at 142 cm⁻¹ on average, with 79% of their kinetic energy on O.", "In DFT the crystal has no imaginary mode at the wavevectors that were calculated for these numbers, at the volume that it has at rest. But in the learned potentials PET-MAD and PET-OMat, which relax the structure in place of DFT, the crystal has imaginary modes of 31i and 36i cm⁻¹ at rest or under a slight strain. None of the distortions that DFT tried, frozen in with nothing relaxed, lowers its energy noticeably. If it has a very soft mode after all, so few wavevectors miss what that adds.", "A separate calculation of its harmonic spectrum, by frozen waves, found no imaginary mode at its own wavevectors."]}, "run_times": {"this_property": ["The learned potential PET-MAD, relaxation, and quasi-harmonic phonons in supercells (12-atom unit cell): 1.8 min on 4 vCPUs (AMD EPYC).", "The learned potential PET-OMat, relaxation, and quasi-harmonic phonons in supercells (12-atom unit cell): 84 s on 4 vCPUs (AMD EPYC).", "The learned potential PET-MAD, search for soft phonons and shears in small supercells, with nothing relaxed (12-atom unit cell, 4 irreducible q-points): 25 s on 4 vCPUs (AMD EPYC).", "The learned potential PET-OMat, search for soft phonons and shears in small supercells, with nothing relaxed (12-atom unit cell, 4 irreducible q-points): 20 s on 4 vCPUs (AMD EPYC).", "r²SCAN single point, 20 runs: from 8 s (12 atoms, 192 k-points) to 35 s (24 atoms, 128 k-points) on 4 vCPUs, summing to 4.7 min.", "r²SCAN single point, 93 runs: from 9 s (24 atoms, 128 k-points) to 58 s (48 atoms, 24 k-points) on 16 vCPUs, summing to 39 min.", "Together these used 11 vCPU-hours."]}}